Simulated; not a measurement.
{"formula": "YRuIr", "space_group": "Imma", "property": "relaxed structure and formation energy", "method": {"name": "r²SCAN", "program": "dft", "known_error": "On alloys and other crystals with few anions or none in our tests, it missed measured formation enthalpies by 0.05 eV per atom and volumes by 1.5% on average. Its competing phases and elements may have used any of our builds. Put on one zero, their energies agreed within 0.13 meV per atom in nine of ten, but about one magnetic run in fifty ended in another state."}, "notes": ["A learned potential took the relaxation's first steps, and DFT finished it. No distortion of lower symmetry was looked for, except any that an order of spins or orbitals brings, so the crystal may be unstable against one.", "The values with spin–orbit coupling rest on a further run, with no atom moved and the spins started along c. All the others leave it out.", "The hull is built from a list of measured and predicted phases of these elements, in the same method. Most of those were relaxed by a learned potential and then loosely by DFT, which in a few left the potential's cell as it was.", "In our tests the cohesive energies of 22 transition metals missed by 0.4 eV per atom on average, and a compound carries its elements' errors in proportion.", "The states at the Fermi level are averaged over about 0.1 eV.", "The formation energy is relative to hcp Y (ferromagnetic in r²SCAN, unlike the real metal; the moments lower that metal by about 40 meV per Y atom), hcp Ru and fcc Ir.", "Our list of phases has no other structure of this formula, so none was compared."], "caution": "Some of these results are doubtful; see the notes after them.", "structure": {"cell": {"a": 5.164, "b": 5.404, "c": 7.631}, "sites": [["Y", "4e", 0, 0.25, 0.6224], ["Ru", "4c", 0.25, 0.25, 0.25], ["Ir", "4a", 0, 0, 0]], "relaxed_in": "r²SCAN", "before_relaxation": {"source": "a calculated one from the Alexandria database", "space_group": "Imma", "cell": {"a": 5.213, "b": 5.424, "c": 7.677}, "sites": [["Y", "4e", 0, 0.25, 0.6228], ["Ru", "4c", 0.25, 0.25, 0.25], ["Ir", "4a", 0, 0, 0]]}}, "values": {"formation_energy_eV_per_atom": -0.605, "energy_above_hull_meV_per_atom": 4, "cohesive_energy_eV_per_atom": 6.45, "band_gap_eV": 0.0, "states_at_fermi_level_per_eV_per_atom": 0.81, "unenhanced_sommerfeld_coefficient_mJ_per_K2_per_mol_of_atoms": 1.92, "density_g_per_cm3": 11.92, "volume_Å3_per_atom": 17.75, "magnetic_order": "ferromagnetic", "kind_of_order_is_decided_in_this_method": false, "net_moment_μB_per_formula_unit": 0.31, "formation_energy_with_spin_orbit_eV_per_atom": -0.609, "band_gap_with_spin_orbit_eV": 0.0, "dimensions_of_bonding": 3, "is_polar": false, "nearest_neighbours_Å": {"Ru–Ru": 2.58, "Ru–Ir": 2.67, "Y–Ir": 3.06}, "neighbours": {"Y": "6 Ir (4 at 3.06 and 2 at 3.18 Å), 6 Ru (2 at 3.12 and 4 at 3.15 Å) and 4 Y (2 at 3.23 and 2 at 3.29 Å)", "Ru": "2 Ru at 2.58 Å, 4 Ir at 2.67 Å and 6 Y (2 at 3.12 and 4 at 3.15 Å) [icosahedron]", "Ir": "4 Ru at 2.67 Å, 2 Ir at 2.70 Å and 6 Y (4 at 3.06 and 2 at 3.18 Å) [icosahedron]"}, "lowest_mixture_of_other_formulas": [{"formula": "Y2Ru3Ir", "space_group": "P6_3/mmc", "share_of_atoms": 0.667, "formation_energy_eV_per_atom": -0.479, "structure_is_by_analogy": true}, {"formula": "YIr2", "space_group": "Fd-3m", "share_of_atoms": 0.333, "formation_energy_eV_per_atom": -0.872, "structure_is_from": "the Materials Project"}], "energy_above_that_mixture_meV_per_atom": 4}, "notes_on_the_results": {"notes": ["The relaxed crystal is itself among the listed phases, one from Alexandria.", "The magnetic order is undecided, since the lowest states are too close to rank with confidence. DFT often gives a metal weak moments that the real one lacks, so this one's may not be real.", "Its states at the Fermi level have no value with spin–orbit coupling, since the ground state and the further runs with it and without it don't all have the same net moment, which may or may not be the coupling's doing."]}, "run_times": {"relaxation_and_ground_state": ["The learned potential PET-MAD, first guess at the structure, which DFT may not use (6 atoms): 12 s on 4 vCPUs (AMD EPYC).", "r²SCAN single point, 8 runs: from 7 s (6 atoms, 300 k-points, light settings) to 53 s (12 atoms, 150 k-points, spin-polarised, light settings) on 4 vCPUs (AMD EPYC), summing to 2.9 min.", "r²SCAN single point, 5 runs (spin-polarised): from 13 s (12 atoms, 192 k-points, light settings) to 46 s (12 atoms, 500 k-points) on 16 vCPUs (AMD EPYC), summing to 1.8 min.", "r²SCAN relaxation, 2 runs (spin-polarised): 14 s (6 atoms, 384 k-points, 5 steps) and 70 s (12 atoms, 500 k-points, 4 steps) on 16 vCPUs (AMD EPYC).", "r²SCAN single point with band energies (6 atoms, 10×10×10 k-mesh, bands at 322 k-points, spin-polarised): 17 s on 16 vCPUs (AMD EPYC).", "r²SCAN single point with density of states, 2 runs (6 atoms, 6×6×6 k-mesh, 12×12×12 k-mesh for the density of states, spin-polarised): 10 to 14 s each on 16 vCPUs (AMD EPYC).", "r²SCAN+SOC single point with density of states (6 atoms, 6×6×6 k-mesh, 12×12×12 k-mesh for the density of states): 25 s on 16 vCPUs (AMD EPYC).", "Together these used 81 vCPU-minutes."]}}